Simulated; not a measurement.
{"formula": "C8H16N2O3", "space_group": "P-1", "property": "refractive index and optical absorption", "method": {"name": "r²SCAN+rVV10 by independent particles, moved to HSE06's gap, without excitons, local fields, phonons or spin–orbit coupling", "program": "dft", "known_error": "In our tests on three crystals of molecules or rare-gas atoms the refractive index was 6 to 9% too high, partly because their relaxed cells are denser than the measured ones."}, "notes": ["Local fields, which are strong in a molecule or a molecular ion, would lower the index most along its bonds, and can halve the birefringence, though they hardly changed a carbonate's.", "The onsets rest on HSE06's gap, which is too narrow in such crystals, and leave out excitons, which lower a real edge and so take back much of that error, or reverse it. In our two tests, that gap lay 0.3 and 0.4 eV above the measured edge of absorption.", "Coordinates of k are in the reciprocal axes of the conventional cell.", "The remaining notes are on the crystal's structure and ground state.", "In a crystal of molecules, the gap in r²SCAN+rVV10 was typically 35 to 45% narrower than by G₀W₀ in our tests."], "caution": "The crystal's structure or ground state is in some doubt; see the notes after the results.", "values": {"refractive_index_at_long_wavelengths": 1.6, "electronic_permittivity": 2.56, "refractive_index_at_589_nm": 1.62, "refractive_index_at_589_nm_by_polarisation": {"at 9° from a": 1.56, "at 47° from c": 1.62, "at 45° from b": 1.67}, "birefringence_at_long_wavelengths": 0.105, "birefringence_at_589_nm": 0.114, "abbe_number": 56, "onset_of_direct_absorption_at_1_per_μm_eV": 6.25, "onset_above_band_gap_eV": 0.1, "onset_of_direct_absorption_at_10_per_μm_eV": 6.49, "direct_absorption_at_589_nm_per_μm": 0, "efficiency_of_an_ideal_solar_cell_0.5_μm_thick_by_direct_absorption_percent": 0.0}, "structure": {"cell": {"a": 6.742, "b": 7.725, "c": 9.35, "alpha": 86.58, "beta": 79.83, "gamma": 72.39}, "sites": [["C", "2i", 0.0189, 0.0918, 0.2624], ["C", "2i", 0.1285, 1.014, 0.7657], ["C", "2i", 0.1461, 0.6225, 0.6044], ["C", "2i", 0.1901, 0.615, 0.8484], ["C", "2i", 0.2237, 0.0459, 0.1525], ["C", "2i", 0.2544, 0.4179, 0.7984], ["C", "2i", 0.2799, 0.4326, 0.6327], ["C", "2i", 0.3292, 0.972, 0.6536], ["H", "2i", 0.0637, 0.0518, 0.3696], ["H", "2i", 0.042, 0.1576, 0.7615], ["H", "2i", 0.0818, 0.64, 0.9517], ["H", "2i", 0.1654, 0.9844, 0.8756], ["H", "2i", 0.1269, 0.3601, 0.8398], ["H", "2i", 0.2034, 0.5788, 0.3181], ["H", "2i", 0.2282, 0.3349, 0.581], ["H", "2i", 0.2546, 0.3038, 0.1593], ["H", "2i", 0.2715, 0.6521, 0.1678], ["H", "2i", 0.2921, 1.0066, 0.5444], ["H", "2i", 0.3275, 0.6584, 0.858], ["H", "2i", 0.3972, 0.3356, 0.8362], ["H", "2i", 0.4207, 0.8286, 0.6545], ["H", "2i", 0.4309, 0.0504, 0.6748], ["H", "2i", 0.4438, 0.4191, 0.5835], ["H", "2i", 0.4513, 0.1493, 0.0431], ["O", "2i", 0.0987, 0.6873, 0.4866], ["O", "2i", 0.2565, 0.5409, 0.2166], ["O", "2i", 0.302, 0.8893, 0.1026], ["N", "2i", 0.086, 0.715, 0.7306], ["N", "2i", 0.3129, 0.1772, 0.1153]], "relaxed_in": "r²SCAN+rVV10", "starting_structure": "a measured one from the Crystallography Open Database"}, "ground_state": {"method": "r²SCAN+rVV10", "program": "dft", "energy_above_hull_meV_per_atom": 88, "magnetic_order": "none"}, "notes_on_the_results": {"notes": ["Every transition is moved up by 1.13 eV, which makes the least direct gap 6.18 eV, as in HSE06. The band gap in HSE06 is 6.15 eV, and without phonons nothing is absorbed between the two.", "The transition across r²SCAN+rVV10's least direct gap, at the zone-boundary point k = (0, 0, 0.5), is weak: its Kane energy 2|p|²/m is 0.06 eV, as a mean over polarisations. The first transition at that point whose mean Kane energy is 1 eV or more lies 0.46 eV higher.", "Some polarisation reaches 1 per μm at 6.19 eV, and at 6.65 eV all of them do, a spread of 0.46 eV. The first polarisation lies at 24° from b and the last at 34° from b, 53° apart.", "Up to 13 eV, the mean ε₂, smoothed by 0.1 eV, has peaks of 2.0 at 6.7 eV, 2.0 at 7.4 eV, 0.93 at 8.7 eV and 1.2 at 9.5 eV.", "The remaining notes are on the crystal's structure and ground state.", "Its volume ends 9% smaller and its cell's a ends 6% shorter than in the measured structure from which it began. The calculation leaves out thermal and zero-point expansion."]}, "run_times": {"this_property": ["HSE06 single point with band energies (58 atoms, 12 k-points, bands at 7 k-points): 31 s on 16 vCPUs (Intel Xeon).", "r²SCAN+rVV10 single point with independent-particle optics (58 atoms, 48 k-points, 24-point k-mesh for the optics, 199 bands, k·p interpolation between the k-points): 48 s on 16 vCPUs (AMD EPYC).", "r²SCAN+rVV10 single point with independent-particle optics (58 atoms, 48 k-points, 1 k-point for the optics, 87 empty bands): 29 s on 16 vCPUs (AMD EPYC).", "Together these used 29 vCPU-minutes."]}}